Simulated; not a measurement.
{"property": "hyperfine couplings of a paramagnetic defect, as ESR and ENDOR would see them", "host": "β-Ga₂O₃", "formula": "Ga2O3", "defect": "Li on a site of Ga next to Zr on a site of Ga", "symbol": "Li_Ga–Zr_Ga", "charge": 1, "spin_S": "1", "lies_on": "site 1 of Ga's 2 kinds (4 O at a mean 1.84 Å in the crystal) and site 2 of Ga's 2 kinds (6 O at a mean 2.00 Å in the crystal)", "method": "Every coupling is calculated by DFT, and not measured, in the plane-wave PAW program VASP 6.6.1 (a patched build), with the tensors as in Szász, Hornos, Marsman and Gali (Phys. Rev. B 88, 075202). Each is under its method's name: the screened hybrid HSE06; DD-PBE0, an unscreened hybrid with a share of 1/ε∞ = 0.265 of exact exchange (with ε∞ from r²SCAN in our DFT code); the meta-GGA r²SCAN; or the GGA PBEsol. With less exact exchange a trapped carrier tends to spread further. The cell has 170 sites, on r²SCAN's lattice from our DFT code, with the Γ point alone, a cutoff of 435 eV and the PAW files Ga_d_GW, Li_sv_GW, O and Zr_sv_GW. The starting structure and the spin came from an earlier search over sites, shapes and spins, in r²SCAN and HSE06 in our DFT code. HSE06 relaxed it at that spin, aiming at forces under 0.05 eV/Å. Each method was then made self-consistent at that one structure and spin, from HSE06's orbitals. The contact term includes VASP's perturbative term for the core's polarisation at O, which VASP finds with a GGA's potential in every method. It leaves out the frozen core's polarisation at Ga and Zr. No zero-field splitting is given, since this method can't give one for spins on heavier atoms or on separate anions. The calculation is scalar-relativistic, with no spin–orbit coupling, and so has no g shift and no orbital term. It has no vibrations either. Nuclear spins, moments and abundances are from EasySpin's table, after Stone (IAEA INDC(NDS)-0658 and 0650).", "lab_check": "For nuclei other than transition-metal guests' own, the method passed its check against 73 measured couplings of 45 centres: HSE06's median error in a coupling's size was 7%, with 65 within 30%. DD-PBE0's was 7%, r²SCAN's 10% and PBEsol's 19%. HSE06's median error in 16 measured quadrupole couplings' sizes was 8%, and 58 of 71 centres had the point group of their source's model. Signs weren't checked, and many of the measured values were read from abstracts or from others' tables. Another 8 measured centres have no finished calculation.", "known_error": "In tests in HSE06 on a few centres, the largest coupling of the atom with the most spin changed by up to 7% in a cell twice as large (5 centres, in SiC, AlN, Si₃N₄ and HfO₂), by up to 3% with a higher cutoff and finer grids (9 centres), and by under 1% when relaxed further (10). In the first two of those tests, weaker couplings changed by up to 11% and 6%. All of those were at the Γ point. For five more centres in smaller cells of InGaZnO₄, In₂O₃ and ZnO, three of them at a mean-value point, the higher cutoff and finer grids changed none by over 4%. In narrower gaps the spin reaches further, and the errors are larger: for Se⁺ in Si, in PBEsol, 512 sites on a mesh changed the nearest Si's coupling by about 20%, and a weaker one by over a factor of two. Each PAW file was tested on a few small radicals or free ions, against all-electron X2C in PySCF in the same functional, with the coupling's operator by our own code. Each isotope below has VASP's error in a for the worst test with s-like spin, and for the worst with pure p or d spin, whose a comes from polarisation alone, where there was such a test. Those errors are percentages of the all-electron HSE06 value, and a positive one lies on the side away from zero. With p or d spin, much of r²SCAN's and PBEsol's difference from HSE06 in a is this error in the core's treatment, so b and the atoms' spins compare the functionals more fairly. The field gradients weren't tested in that way. Quadrupole couplings of B, Zn, Ga, Ge and In may be somewhat off. Searching 61 defects again, with three times the random moves, found a lower state at 7 of their 183 stable charges (4%).", "definitions": "Couplings are for H = S·A·I, with the state's whole spin S, and include the sign of the isotope's magnetic moment. The isotropic part a is the contact term. The axial part b is half of the dipolar principal value of largest size, so an axial tensor has a + 2b along its axis and a − b across it. At g = 2, 28.0 MHz splits a line by 1 mT. Vzz is the electric field gradient's principal value of largest size, and η is |Vxx − Vyy|/|Vzz|. In the methods other than HSE06, b and Vzz are from the principal values whose axes lie nearest to HSE06's. An atom's spin is the net spin, in electrons, of all the space that is nearer to it than to any other atom, so a vacancy's is shared among its neighbours. The parts by angular momentum are those within its PAW sphere, which misses much of a diffuse orbital and can take in some of a neighbour's. Places are in Å from the defect's middle. They and the axes are in the Cartesian frame of the primitive cell below. A small v is a vacancy.", "notes": ["The quadrupole coupling of Li may be somewhat too large. ", "A small a of Zr is rough, and wasn't used in finding the point group. The couplings were calculated with VASP's fine grid doubled. "], "structure_in_HSE06": {"in_words": "One Li lies on a 4-fold site of Ga, with 4 O at 1.82 to 1.95 Å. One Zr lies on a 6-fold site of Ga, with 6 O at 2.03 to 2.17 Å. Those two atoms are 3.27 Å apart.", "atoms_as_element_x_y_z_spin": ["Li 0.71 0.71 -1.29 0.00", "Zr -0.71 -0.71 1.29 0.00", "O 1.77 -0.75 -1.09 0.01", "O -0.69 0.84 -0.07 0.00", "O 1.75 2.31 -1.04 0.84", "O 0.37 0.77 -3.21 0.92", "O 1.29 -0.75 1.66 0.00", "O -1.09 0.86 2.53 0.00", "O -1.10 -2.35 2.49 0.00", "O -2.72 -0.79 0.59 0.00", "O -0.58 -2.31 -0.17 0.00"]}, "spin_on_all_atoms_by_element": {"HSE06": {"Ga": -0.04, "Li": 0.0, "O": 2.04, "Zr": 0.0}, "DD-PBE0": {"Ga": -0.04, "Li": 0.0, "O": 2.04, "Zr": 0.0}, "r²SCAN": {"Ga": -0.04, "Li": -0.01, "O": 2.05, "Zr": 0.0}, "PBEsol": {"Ga": -0.03, "Li": -0.01, "O": 2.04, "Zr": 0.0}}, "isotopes": {"⁷Li": {"I": "3/2", "γ/2π_MHz/T": 16.548, "Q_barn": -0.04, "natural_abundance_percent": 92.41, "tests_on_radicals": {"with s-like spin": {"all_electron_a_in_HSE06_MHz": 385, "VASP's_error_percent": {"HSE06": -5, "r²SCAN": -7, "PBEsol": -4}}}}, "⁹¹Zr": {"I": "5/2", "γ/2π_MHz/T": -3.975, "Q_barn": -0.176, "natural_abundance_percent": 11.22, "tests_on_radicals": {"with pure d spin": {"all_electron_a_in_HSE06_MHz": 241, "VASP's_error_percent": {"HSE06": 16, "r²SCAN": 58}}, "with s-like spin": {"all_electron_a_in_HSE06_MHz": -255, "VASP's_error_percent": {"HSE06": -12, "r²SCAN": -9, "PBEsol": -10}}, "VASP's_error_in_b_in_HSE06_percent": 0}}, "¹⁷O": {"I": "5/2", "γ/2π_MHz/T": -5.774, "Q_barn": -0.0256, "natural_abundance_percent": 0.038, "tests_on_radicals": {"with s-like spin": {"all_electron_a_in_HSE06_MHz": -275, "VASP's_error_percent": {"HSE06": 3, "r²SCAN": 15, "PBEsol": 6}}, "with pure p spin": {"all_electron_a_in_HSE06_MHz": -58.8, "VASP's_error_percent": {"HSE06": 5, "r²SCAN": 69, "PBEsol": 19}}, "VASP's_error_in_b_in_HSE06_percent": 2}}, "⁶⁹Ga": {"I": "3/2", "γ/2π_MHz/T": 10.248, "Q_barn": 0.171, "natural_abundance_percent": 60.108, "tests_on_radicals": {"with s-like spin": {"all_electron_a_in_HSE06_MHz": 1783, "VASP's_error_percent": {"HSE06": -1, "r²SCAN": -3, "PBEsol": 0}}, "with pure p spin": {"all_electron_a_in_HSE06_MHz": -310, "VASP's_error_percent": {"HSE06": 22, "r²SCAN": 31, "PBEsol": 5}}, "VASP's_error_in_b_in_HSE06_percent": -2}}}, "about_the_shells": "No symmetry was imposed on the runs. The approximate point group has those of the crystal's operations that keep the nearby atoms within 0.07 Å (0.2 Å in a flexible network, if its bonds match), and the main spins and their couplings within 15%, in HSE06 or on a mesh if one was run. Spins and tensors are averaged over it, since the supercell and its k-point often have less symmetry than the defect. Where they split like nuclei by more than that, the group found is too low. A shell is the nuclei of one element that lie about as far from the defect's middle and whose principal values match within about 5% of the largest, by symmetry or by chance. Its values are their mean, and its place, neighbours and axis are those of one of them. Only the defect's own atoms, those with the most spin and the most strongly coupled are given, and none that lies nearly as close to the defect's image in the next cell. The values are for one frozen structure, whose spin can be gathered on fewer atoms than ESR finds. A real centre that hops or tunnels between like distortions shows their average, and one on another of the host's sites may differ.", "approximate_point_group": "C1", "shells": [{"nucleus": "⁷Li", "count": 1, "role": "the defect's own", "place_Å": "0.71 0.71 -1.29", "from_the_nearest_atom_with_the_most_spin_Å": 1.95, "neighbours": "4 O at 1.82 to 1.95 Å", "spin_on_each_atom": {"HSE06": -0.004, "DD-PBE0": -0.004, "r²SCAN": -0.007, "PBEsol": -0.005}, "spin_in_its_sphere_in_HSE06": {"s": -0.001, "p": -0.002}, "isotropic_a_MHz": {"HSE06": -3.14, "DD-PBE0": -3.17, "PBEsol": -2.73}, "axial_b_MHz": {"HSE06": -1.6, "DD-PBE0": -1.61, "r²SCAN": -1.41, "PBEsol": -1.07}, "principal_values_in_HSE06_MHz": [-6.34, -2.35, -0.74], "axis_of_b_in_HSE06": "0.83 -0.56 -0.08", "quadrupole_coupling_eQVzz/h_MHz": {"HSE06": 0.16, "DD-PBE0": 0.17, "r²SCAN": 0.13, "PBEsol": 0.1}}, {"nucleus": "⁹¹Zr", "count": 1, "role": "the defect's own", "place_Å": "-0.71 -0.71 1.29", "from_the_nearest_atom_with_the_most_spin_Å": 4.85, "neighbours": "6 O at 2.03 to 2.17 Å", "spin_on_each_atom": {"HSE06": 0.0, "DD-PBE0": 0.0, "r²SCAN": 0.0, "PBEsol": 0.0}, "isotropic_a_MHz": {"HSE06": 0.0, "DD-PBE0": -0.04, "r²SCAN": 0.01, "PBEsol": 0.07}, "axial_b_MHz": {"HSE06": -0.05, "DD-PBE0": -0.05, "r²SCAN": -0.04, "PBEsol": -0.05}, "principal_values_in_HSE06_MHz": [-0.09, 0.06, 0.04], "quadrupole_coupling_eQVzz/h_MHz": {"HSE06": -35.8, "DD-PBE0": -35.9, "r²SCAN": -35.8, "PBEsol": -35.4}, "η_in_HSE06": 0.92}, {"nucleus": "¹⁷O", "count": 1, "role": "the one with the most spin in HSE06", "place_Å": "0.37 0.77 -3.21", "neighbours": "1 Li at 1.95 Å and 2 Ga at 2.01 to 2.02 Å", "spin_on_each_atom": {"HSE06": 0.924, "DD-PBE0": 0.929, "r²SCAN": 0.857, "PBEsol": 0.691}, "spin_in_its_sphere_in_HSE06": {"s": 0.013, "p": 0.725}, "isotropic_a_MHz": {"HSE06": -24.2, "DD-PBE0": -24.9, "r²SCAN": -49.9, "PBEsol": -12.2}, "core's_part_of_a_in_HSE06_MHz": 57.6, "axial_b_MHz": {"HSE06": -67.2, "DD-PBE0": -67.5, "r²SCAN": -62.8, "PBEsol": -48.1}, "principal_values_in_HSE06_MHz": [-159, 43.6, 42.3], "axis_of_b_in_HSE06": "1.00 0.00 0.08", "quadrupole_coupling_eQVzz/h_MHz": {"HSE06": -14.8, "DD-PBE0": -15.0, "r²SCAN": -13.4, "PBEsol": -9.07}, "η_in_HSE06": 0.21}, {"nucleus": "¹⁷O", "count": 1, "place_Å": "1.75 2.31 -1.04", "from_the_nearest_atom_with_the_most_spin_Å": 2.99, "neighbours": "2 Ga at 1.89 to 2.01 Å and 1 Li at 1.92 Å", "spin_on_each_atom": {"HSE06": 0.838, "DD-PBE0": 0.848, "r²SCAN": 0.762, "PBEsol": 0.638}, "spin_in_its_sphere_in_HSE06": {"s": 0.013, "p": 0.678}, "isotropic_a_MHz": {"HSE06": -29.4, "DD-PBE0": -30.1, "r²SCAN": -51.1, "PBEsol": -15.3}, "core's_part_of_a_in_HSE06_MHz": 54.5, "axial_b_MHz": {"HSE06": -63.7, "DD-PBE0": -64.4, "r²SCAN": -58.5, "PBEsol": -47.6}, "principal_values_in_HSE06_MHz": [-157, 34.7, 33.9], "axis_of_b_in_HSE06": "-0.23 0.04 0.97", "quadrupole_coupling_eQVzz/h_MHz": {"HSE06": -12.7, "DD-PBE0": -12.9, "r²SCAN": -11.1, "PBEsol": -7.92}, "η_in_HSE06": 0.52}, {"nucleus": "⁶⁹Ga", "count": 1, "place_Å": "0.69 3.83 -1.44", "from_the_nearest_atom_with_the_most_spin_Å": 3.54, "neighbours": "4 O at 1.81 to 1.89 Å", "spin_on_each_atom": {"HSE06": -0.006, "DD-PBE0": -0.006, "r²SCAN": -0.007, "PBEsol": -0.004}, "spin_in_its_sphere_in_HSE06": {"s": -0.005, "p": -0.01, "d": 0.005}, "isotropic_a_MHz": {"HSE06": -40.5, "DD-PBE0": -40.3, "r²SCAN": -41.2, "PBEsol": -36.2}, "axial_b_MHz": {"HSE06": 0.68, "DD-PBE0": 0.69, "r²SCAN": 0.72, "PBEsol": 0.72}, "principal_values_in_HSE06_MHz": [-41.6, -40.7, -39.1], "axis_of_b_in_HSE06": "-0.22 0.16 0.96", "quadrupole_coupling_eQVzz/h_MHz": {"HSE06": -23.4, "DD-PBE0": -23.7, "r²SCAN": -21.7, "PBEsol": -20.2}, "η_in_HSE06": 0.95}, {"nucleus": "¹⁷O", "count": 1, "place_Å": "1.21 2.29 1.43", "from_the_nearest_atom_with_the_most_spin_Å": 4.95, "neighbours": "3 Ga at 1.86 to 2.00 Å", "spin_on_each_atom": {"HSE06": 0.117, "DD-PBE0": 0.111, "r²SCAN": 0.151, "PBEsol": 0.181}, "spin_in_its_sphere_in_HSE06": {"s": 0.004, "p": 0.105}, "isotropic_a_MHz": {"HSE06": -14.8, "DD-PBE0": -14.8, "r²SCAN": -17.9, "PBEsol": -11.2}, "core's_part_of_a_in_HSE06_MHz": 8.82, "axial_b_MHz": {"HSE06": -10.5, "DD-PBE0": -9.99, "r²SCAN": -12.9, "PBEsol": -14.6}, "principal_values_in_HSE06_MHz": [-35.7, -4.41, -4.35], "axis_of_b_in_HSE06": "-0.23 -0.01 0.97", "quadrupole_coupling_eQVzz/h_MHz": {"HSE06": 3.89, "DD-PBE0": 4.01, "r²SCAN": 3.16, "PBEsol": 2.77}, "η_in_HSE06": 0.12}, {"nucleus": "⁶⁹Ga", "count": 1, "place_Å": "0.64 2.33 -4.45", "from_the_nearest_atom_with_the_most_spin_Å": 2.01, "neighbours": "6 O at 1.93 to 2.06 Å", "spin_on_each_atom": {"HSE06": -0.007, "DD-PBE0": -0.007, "r²SCAN": -0.008, "PBEsol": -0.006}, "spin_in_its_sphere_in_HSE06": {"s": -0.004, "p": -0.007}, "isotropic_a_MHz": {"HSE06": -33.2, "DD-PBE0": -32.8, "r²SCAN": -34.9, "PBEsol": -37.1}, "axial_b_MHz": {"HSE06": -0.45, "DD-PBE0": -0.46, "r²SCAN": -0.58, "PBEsol": -0.47}, "principal_values_in_HSE06_MHz": [-34.1, -33.0, -32.6], "axis_of_b_in_HSE06": "0.40 0.72 -0.56", "quadrupole_coupling_eQVzz/h_MHz": {"HSE06": 12.3, "DD-PBE0": 12.5, "r²SCAN": 11.3, "PBEsol": 10.6}, "η_in_HSE06": 0.58}, {"nucleus": "⁶⁹Ga", "count": 1, "place_Å": "0.66 -0.81 -4.43", "from_the_nearest_atom_with_the_most_spin_Å": 2.02, "neighbours": "6 O at 1.92 to 2.09 Å", "spin_on_each_atom": {"HSE06": -0.007, "DD-PBE0": -0.006, "r²SCAN": -0.007, "PBEsol": -0.005}, "spin_in_its_sphere_in_HSE06": {"s": -0.004, "p": -0.007}, "isotropic_a_MHz": {"HSE06": -32.0, "DD-PBE0": -31.7, "r²SCAN": -33.0, "PBEsol": -34.5}, "axial_b_MHz": {"HSE06": -0.3, "DD-PBE0": -0.31, "r²SCAN": -0.41, "PBEsol": -0.25}, "principal_values_in_HSE06_MHz": [-32.6, -31.8, -31.7], "axis_of_b_in_HSE06": "-0.44 0.69 0.57", "quadrupole_coupling_eQVzz/h_MHz": {"HSE06": 13.0, "DD-PBE0": 13.1, "r²SCAN": 11.8, "PBEsol": 10.8}, "η_in_HSE06": 0.44}], "agreement_between_methods": {"about": "Each is against HSE06. The overlap is 1 − Σ|s − s′|/Σ(|s| + |s′|) over all atoms, and is 1 where their spins are the same. The counts and the mean are over the shells above that have a principal value of 5 MHz or more in HSE06, and the mean is of the changes' sizes, in the principal value whose axis lies nearest to that of HSE06's largest. DD-PBE0 has nearly HSE06's share of exact exchange in this host, so their agreement is little test.", "DD-PBE0": {"overlap_of_the_atoms'_spins": 0.99, "shells_with_the_same_sign_of_a": "7 of 7", "same_strongest_shell": true, "mean_change_in_the_largest_principal_value_percent": 1}, "r²SCAN": {"overlap_of_the_atoms'_spins": 0.93, "shells_with_the_same_sign_of_a": "6 of 6", "same_strongest_shell": true, "mean_change_in_the_largest_principal_value_percent": 9}, "PBEsol": {"overlap_of_the_atoms'_spins": 0.79, "shells_with_the_same_sign_of_a": "7 of 7", "same_strongest_shell": false, "mean_change_in_the_largest_principal_value_percent": 18}}, "host_crystal": {"space_group": "C2/m", "primitive_cell_Å": ["0.0000 3.0398 0.0000", "-1.3888 0.0000 5.6410", "6.1283 -1.5199 0.0022"], "supercell_matrix": [[-2, -2, -1], [-4, 1, 0], [1, -1, -2]], "nearest_image_Å": 12.6}, "run_times": ["a rough start in PBEsol or PBEsol+U, an HSE06 relaxation, and the couplings in HSE06 and then in the three other methods, in VASP (170 atoms): 10,160 s on 32 vCPUs (Intel Xeon)."]}